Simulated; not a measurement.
{"film": "amorphous InGaZnO₄ of low density (5.53 g/cm³)", "defect": "one H in an oxygen vacancy", "method": "Plane-wave PAW DFT in VASP 6.6.1, with the potentials In_d, Ga_d_GW, Zn, O and H, at 450 eV, in a periodic amorphous cell of about 72 metal atoms, made self-consistent at the one k-point (¼, ¼, ¼). Each run begins with a rough one in PBEsol, which in a charged cell gives a BRMIX warning, as it starts from neutral atoms. Every run is a single point at a structure that r²SCAN relaxed in our DFT code, in a cell that a learned potential had quenched. A defect's structure is a minimum from a search about one site. It needn't be the lowest there, nor its charge the stable one. The cell has one defect for about 100 O, and a uniform background cancels any charge. Its O are matched to the perfect film's by the least movement, which also names any vacant site, and a distance from the defect is from the nearest of that site and its H. r²SCAN and LAK are meta-GGAs, and HSE06 is a screened hybrid. A quadrupole coupling, as NMR sees it, is C_Q = eQV_zz/h, where V_zz is the largest principal value in size of the electric field gradient at the nucleus, with the atoms at rest and no spin. η is that tensor's asymmetry, from 0 to 1, and near 1 the sign of C_Q means little. Q is 2.85783 for ²H, −25.58 for ¹⁷O, 772 for ¹¹⁵In, 107 for ⁷¹Ga and 122 for ⁶⁷Zn, in mb (Pyykkö, Mol. Phys. 116, 1328, 2018), the last good to 8%. The cores are frozen, so their polarisation is left out. The atoms described are any H, any hydroxyl's O, the nearest metal to any H on metal and, where electrons are trapped, the nearby metal or pair of metals whose spheres gain most s electrons in r²SCAN. Beside an H, those must also match the metals that hold the electrons in our DFT code. If that leaves no O or no metal, the most changed one is added, which is that within 4 Å whose 1s level the defect moves most, up or down. In, Ga and Zn count as bonded to O within 2.65, 2.35 and 2.5 Å, and to H within 2.45, 2.2 and 2.25, and H to O within 1.3.", "film's_making": "The film is modelled by 8 cubic, periodic and stoichiometric cells of 168 atoms, with no surface and no hydrogen of their own. A learned potential cooled each from a melt, at 10 K/ps from 1,900 to 700 K, in a swollen box that it then released, which left it less dense, with wider voids. r²SCAN relaxed the cells to zero pressure, though a cube keeps a shear stress of about 1 GPa, and aged them: it put a vacancy (neutral, and +2) or a proton at each O, or a hydride beside each metal atom, relaxed, undid that and relaxed again, and kept any form that was over 0.04 eV lower with no O–O or metal–metal bond. A wider search can still find lower ones. A sputtered or ALD film isn't made so, and its structure may differ.", "known_errors": "Against PySCF's r²SCAN with all electrons in 11 small molecules, the gradients at In, Ga and Zn were on average 10 to 12% too small with the usual potentials, and 2 to 4% with semicore ones, which free the next s and p shells. With either they were about 4% too small at O, and 3% too large at H. In four cells of amorphous InGaZnO₄, semicore potentials raised In's by 10%, Ga's by 9% and Zn's by 4%. No value here is corrected for that. In five defects' cells with the usual potentials, a cutoff of 600 eV or four k-points moved an element's in r²SCAN by under 1% on average. No larger cell was tried, and no second code has repeated a film.", "lab_check": "Against seven measured couplings of Zn, Ga and O in crystalline oxides and hydroxides, r²SCAN's median miss was 20%, which misses our bar of 15%, LAK's 20% and HSE06's 18%. r²SCAN's were 20 to 26% too small at three Ga, 43% at the one Zn, and up to 17% too large at three O. With semicore potentials, which we tried afterwards, its median miss was 18%. We found none at In or H, or in a film.", "series": "Quadrupole couplings: single H atoms in oxygen vacancies in amorphous InGaZnO₄ of low density (5.53 g/cm³)", "cell": {"name": "cell 8, site 88", "atoms_with_no_defect": "In24 Ga24 Zn24 O96", "side_Å": 13.19, "film's_density_g/cm³": 5.53}, "charge": "−1", "hydrogen_is": "H on metal", "metals_about_the_vacant_site_in_the_perfect_film": "InGa2", "atoms_within_4_Å_of_the_defect_or_described_below,_by_their_numbers_in_this_cell,_xyz_in_Å": "the vacant site: 0.22 -0.38 0.01; H 167: 0.00 0.00 0.00; Ga 33: -1.15 -1.13 0.25; In 9: 0.97 1.35 0.91; O 154: -0.19 -2.69 0.03; O 88: 2.46 -1.15 -0.87; Ga 38: 1.08 -2.36 -1.30; O 140: -2.43 -0.55 -0.87; O 77: 1.32 0.02 2.46; O 155: 1.81 1.82 -1.00; O 129: 0.06 -1.52 -2.60; O 79: -1.76 -1.14 1.95; O 104: -0.79 2.28 1.65; O 86: -0.98 2.79 -1.34; Zn 62: -1.86 -1.22 -2.59; In 10: -0.27 -1.01 3.38; In 17: 2.90 0.46 -2.14; Ga 47: 0.70 3.00 -1.95; Zn 66: -1.81 3.30 0.35; O 105: 2.35 2.87 1.38; Ga 44: 2.60 -4.15 -0.84", "about_this_form": ["Its H is bonded as at charge +1, and metals nearby trap the two further electrons. Except in Ga-rich films with no In, such forms nearly always lie over their site's form at +1 in HSE06, even with the Fermi level at the conduction edge.", "The film doesn't go back once this defect is undone, so its changes include a lasting rearrangement."], "nuclei": [{"nucleus": "²H of atom 167", "is": "an H on metal", "neighbours_(and_how_many_O_each_metal_has)": "Ga at 1.63 Å (3 O), In at 1.90 Å (4 O); nearest O at 2.64 and 2.70 Å", "C_Q_MHz": {"r²SCAN": 0.089, "LAK": 0.092, "HSE06": 0.091}, "η": {"r²SCAN": 0.16, "LAK": 0.16, "HSE06": 0.16}}, {"nucleus": "¹⁷O of atom 104", "is": "the most changed O within 4 Å", "neighbours_(and_how_many_O_each_metal_has)": "Ga at 1.82 Å (4 O), Zn at 1.94 Å (4 O), In at 2.13 Å (4 O)", "from_the_defect_Å": 2.93, "in_the_perfect_film": "Ga at 1.90 Å (4 O), Ga at 1.97 Å (4 O), Zn at 2.09 Å (4 O), In at 2.36 Å (5 O)", "moved_from_there_Å": 0.65, "in_the_perfect_film_in_r²SCAN": {"C_Q_MHz": -2.4, "η": 0.45}, "C_Q_MHz": {"r²SCAN": 5.87, "LAK": 5.39, "HSE06": 6.1}, "η": {"r²SCAN": 0.39, "LAK": 0.41, "HSE06": 0.41}}, {"nucleus": "⁷¹Ga of atom 33", "is": "the nearest metal to an H on metal", "neighbours": "O at 1.80, 1.82 and 1.84 Å; H at 1.63 Å; nearest metal Zn at 2.93 Å", "from_the_defect_Å": 1.58, "in_the_perfect_film": "O at 1.78, 1.82, 1.84 and 1.97 Å; nearest metal In at 3.03 Å", "moved_from_there_Å": 1.26, "in_the_perfect_film_in_r²SCAN": {"C_Q_MHz": -21.4, "η": 0.92}, "C_Q_MHz": {"r²SCAN": -15.6, "LAK": -15.5, "HSE06": -16.6}, "η": {"r²SCAN": 0.84, "LAK": 0.83, "HSE06": 0.81}}, {"nucleus": "⁷¹Ga of atom 44", "is": "a metal with a share of the trapped electrons", "neighbours": "O at 1.87, 1.88 and 1.92 Å; nearest metal Ga at 2.40 Å", "from_the_defect_Å": 4.55, "in_the_perfect_film": "O at 1.83, 1.83, 1.88 and 1.90 Å; nearest metal Zn at 2.87 Å", "moved_from_there_Å": 0.26, "s_electrons_gained_in_r²SCAN": 0.12, "in_the_perfect_film_in_r²SCAN": {"C_Q_MHz": -23.4, "η": 0.55}, "C_Q_MHz": {"r²SCAN": -23.4, "LAK": -24.8, "HSE06": -24.8}, "η": {"r²SCAN": 0.61, "LAK": 0.58, "HSE06": 0.61}}, {"nucleus": "⁷¹Ga of atom 38", "is": "a metal with a share of the trapped electrons", "neighbours": "O at 1.86, 1.87 and 1.88 Å; nearest metal Ga at 2.40 Å", "from_the_defect_Å": 2.53, "in_the_perfect_film": "O at 1.83, 1.83, 1.83 and 1.83 Å; nearest metal Ga at 3.05 Å", "moved_from_there_Å": 0.73, "s_electrons_gained_in_r²SCAN": 0.08, "in_the_perfect_film_in_r²SCAN": {"C_Q_MHz": -12.1, "η": 0.76}, "C_Q_MHz": {"r²SCAN": 17.4, "LAK": 17.6, "HSE06": 18.2}, "η": {"r²SCAN": 0.71, "LAK": 0.79, "HSE06": 0.76}}], "other_atoms_within_4_Å": {"columns": "the atom (and its neighbours), its distance from the defect in Å, C_Q in MHz in the perfect film in r²SCAN, the same here in r²SCAN, LAK and HSE06, and η here in r²SCAN", "rows": ["In 9 (4 O and 1 H, was 5 O) 1.90 471 186 182 192 0.76", "O 154 (Ga2Zn) 2.35 5.34 5.04 4.60 5.30 0.54", "O 88 (In2Ga) 2.53 4.36 3.84 3.48 4.06 0.43", "O 140 (GaZn2) 2.64 5.18 5.46 5.03 5.67 0.47", "O 77 (In2Zn) 2.71 -3.81 -3.80 -3.60 -3.98 0.67", "O 155 (In2Ga2) 2.75 2.23 2.30 2.08 2.45 0.33", "O 129 (InGaZn) 2.86 5.68 5.18 4.77 5.44 0.68", "O 79 (In2Ga) 2.87 5.39 4.92 4.44 5.22 0.34", "O 86 (GaZn2) 3.25 4.35 4.28 3.90 4.43 0.81", "Zn 62 (4 O) 3.42 17.7 14.5 14.7 15.0 0.34", "In 10 (5 O) 3.46 307 278 273 295 0.45", "In 17 (5 O) 3.54 204 -138 -135 -149 0.47", "Ga 47 (4 O) 3.65 18.7 18.2 18.2 19.0 0.59", "Zn 66 (4 O) 3.78 27.9 18.0 18.3 18.4 0.68", "O 105 (InGaZn) 3.96 4.99 4.94 4.44 5.20 0.56"]}, "run_times": ["r²SCAN ground state, with core levels and field gradients, in VASP, 2 runs (168 atoms): 583 to 925 s each on 16 vCPUs (AMD EPYC).", "LAK ground state, with core levels and field gradients, in VASP (168 atoms): 899 s on 16 vCPUs (Intel Xeon).", "HSE06 ground state, with core levels and field gradients, in VASP (168 atoms): 3,096 s on 16 vCPUs (Intel Xeon)."]}